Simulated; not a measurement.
{"formula": "MnRhTiS4", "space_group": "Cm", "property": "magnetic moments under pressure", "method": {"name": "r²SCAN, from cells of slightly less and more volume with the shape and atoms relaxed, at 0 K", "program": "dft", "known_error": "In our tests of r²SCAN on three strongly magnetic metals, the net moment's fall with pressure was within 12% of the measured one in two of them, but three times too small in YFe₂, and in 29 crystals whose d ln m/d ln V was 1 or more, another meta-GGA found no magnetic order in half, and typically differed by a factor of two in the rest."}, "notes": ["The remaining notes are on the crystal's structure and ground state.", "Without a U, r²SCAN can turn an insulating sulfide or selenide with moments into a metal, as r²SCAN did GaV₄S₈ in our tests, though most such metals had no gap in HSE06 either.", "r²SCAN can give a metal moments that are too large, or that the real one lacks, and can choose the wrong order."], "values": {"log_moment_slope_with_log_volume": 0.58, "hydrostatic_bulk_modulus_GPa": 77.9}, "structure": {"cell": {"a": 12.959, "b": 3.466, "c": 5.922, "beta": 115}, "sites": [["Mn", "2a", 0, 0, 0], ["Rh", "2a", 0.2566, 0, 0.2907], ["Ti", "2a", 0.7417, 0, 0.6902], ["S", "2a", 0.1157, 0, 0.4576], ["S", "2a", 0.3565, 0, 0.0141], ["S", "2a", 0.6401, 0, 0.9884], ["S", "2a", 0.8785, 0, 0.5364]], "relaxed_in": "r²SCAN", "starting_structure": "a calculated one from the Open Quantum Materials Database"}, "ground_state": {"method": "r²SCAN", "program": "dft", "energy_above_hull_meV_per_atom": 58, "magnetic_order": "ferrimagnetic"}, "notes_on_the_results": {"notes": ["With 2% less and more volume (steps of 0.02 in ln V), and the shape and atoms relaxed, in the same magnetic order, the pressure changes by +1.63 and −1.49 GPa, which is a bulk modulus of 77.9 GPa. Each 1% of volume changes a by 0.44%, b by 0.27% and c by 0.29%, and the angles too.", "The integral of the spin density's size, which is 0.73 μB per atom, changes by −1.19% when squeezed and by +1.13% when stretched, so d ln m/d ln V is 0.58. The net moment changes by −0.001 and +0.001 μB per formula unit."]}, "run_times": {"this_property": ["r²SCAN relaxation in a fixed cell, 7 runs (7 atoms, 784 k-points, spin-polarised): from 21 s (3 steps) to 55 s (5 steps) on 16 vCPUs (AMD EPYC), summing to 4.6 min."]}}